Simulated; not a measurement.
{"formula": "Lu3Ni6Si2", "space_group": "Im-3m", "property": "relaxed structure and formation energy", "method": {"name": "r²SCAN", "program": "dft", "known_error": "On alloys and other crystals with few anions or none in our tests, it missed measured formation enthalpies by 0.05 eV per atom and volumes by 1.5% on average. Its competing phases and elements may have used any of our builds. Put on one zero, their energies agreed within 0.13 meV per atom in nine of ten, but about one magnetic run in fifty ended in another state."}, "notes": ["A learned potential took the relaxation's first steps, and DFT finished it. No distortion of lower symmetry was looked for, except any that an order of spins or orbitals brings, so the crystal may be unstable against one.", "The hull is built from a list of measured and predicted phases of these elements, in the same method. Most of those were relaxed by a learned potential and then loosely by DFT, which in a few left the potential's cell as it was.", "In our tests the cohesive energies of 22 transition metals missed by 0.4 eV per atom on average, and a compound carries its elements' errors in proportion.", "The states at the Fermi level are averaged over about 0.1 eV.", "The formation energy is relative to hcp Lu (ferromagnetic in r²SCAN, unlike the real metal; the moments lower that metal by about 25 meV per Lu atom), ferromagnetic fcc Ni and diamond Si.", "Our list of phases has no other structure of this formula, so none was compared."], "values": {"formation_energy_eV_per_atom": -0.687, "energy_above_hull_meV_per_atom": 0, "cohesive_energy_eV_per_atom": 5.25, "band_gap_eV": 0.0, "states_at_fermi_level_per_eV_per_atom": 0.27, "unenhanced_sommerfeld_coefficient_mJ_per_K2_per_mol_of_atoms": 0.64, "density_g_per_cm3": 9.78, "volume_Å3_per_atom": 14.41, "magnetic_order": "none", "dimensions_of_bonding": 3, "is_polar": false, "nearest_neighbours_Å": {"Ni–Si": 2.36, "Lu–Ni": 2.76}, "neighbours": {"Lu": "8 Ni (4 at 2.76 and 4 at 2.87 Å), 4 Si at 3.05 Å and 4 Lu at 3.47 Å", "Ni": "2 Si at 2.36 Å, 6 Ni (4 at 2.48 and 2 at 2.91 Å) and 4 Lu (2 at 2.76 and 2 at 2.87 Å)", "Si": "6 Ni at 2.36 Å and 6 Lu at 3.05 Å [icosahedron]"}, "lowest_mixture_of_other_formulas": [{"formula": "LuNi2Si", "space_group": "Pnma", "share_of_atoms": 0.727, "formation_energy_eV_per_atom": -0.748, "structure_is_by_analogy": true}, {"formula": "LuNi2", "space_group": "Fd-3m", "share_of_atoms": 0.273, "formation_energy_eV_per_atom": -0.464, "structure_is_from": "the Materials Project"}], "energy_above_that_mixture_meV_per_atom": -17}, "structure": {"cell": {"a": 8.59}, "sites": [["Lu", "12e", 0.286, 0, 0], ["Ni", "24h", 0, 0.3306, 0.3306], ["Si", "8c", 0.25, 0.25, 0.25]], "relaxed_in": "r²SCAN", "before_relaxation": {"source": "a calculated one from the Materials Project", "space_group": "Im-3m", "cell": {"a": 8.621}, "sites": [["Lu", "12e", 0.2831, 0, 0], ["Ni", "24h", 0, 0.3316, 0.3316], ["Si", "8c", 0.25, 0.25, 0.25]]}}, "notes_on_the_results": {"notes": ["The relaxed crystal is itself among the listed phases, one from the Materials Project, and the Materials Project or the COD lists a sample in its space group.", "No lower state came from starting with parallel spins."]}, "run_times": {"relaxation_and_ground_state": ["r²SCAN single point, 5 runs (22 atoms): from 15 s (5×5×5 k-mesh, spin-polarised, light settings) to 29 s (7×7×7 k-mesh) on 4 vCPUs, summing to 1.9 min.", "r²SCAN relaxation (22 atoms, 5×5×5 k-mesh, 4 steps): 7 s on 16 vCPUs (AMD EPYC).", "r²SCAN single point with band energies (22 atoms, 6×6×6 k-mesh, bands at 47 k-points): 61 s on 4 vCPUs (Intel Xeon 6975P-C).", "Together these used 14 vCPU-minutes."]}}